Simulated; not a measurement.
{"formula": "ScFe2BC", "space_group": "Cmcm", "property": "plasma frequency and Fermi velocity", "method": {"name": "r²SCAN", "program": "The DFT code and BoltzTraP2 26.3.1", "known_error": "In our tests on 28 metals, its plasma frequencies missed the measured ones by 13% in the median and were mostly too high, most of all in the magnets Fe and FeSn, at 1.7 and 2.6 times the measured."}, "notes": ["BoltzTraP2 interpolated the bands from 1090 irreducible k-points. The sums over the Fermi surface are at 300 K, without spin–orbit coupling. The plasma frequency is Drude's, unscreened. All electrons are taken to have one mean free path λ, which isn't calculated. Correlations that make electrons heavier are left out.", "These are the figures of the magnetic order that is given, and can change much with that order.", "The remaining notes are on the crystal's structure and ground state.", "r²SCAN puts the magnetic metals Cr, Fe and Co too low in energy beside many of their compounds, so one that has been made can seem unstable, most of all where that element is among its competing phases.", "r²SCAN can give a metal moments that are too large, or that the real one lacks, and can choose the wrong order."], "structure": {"cell": {"a": 3.259, "b": 10.097, "c": 6.523}, "sites": [["Sc", "4c", 0, 0.4593, 0.25], ["Fe", "8f", 0, 0.1737, 0.0609], ["B", "4c", 0, 0.7352, 0.25], ["C", "4a", 0, 0, 0]], "relaxed_in": "r²SCAN", "starting_structure": "a calculated one, made by putting other elements into a structure from the Materials Project or the Crystallography Open Database and relaxing it with the learned potential PET-OMat"}, "values": {"plasma_frequency_eV": 2.55, "rms_fermi_velocity_1e5_m_per_s": 2.83, "resistivity_times_mean_free_path_1e-16_ohm_m2": 23.6, "lowest_plasma_frequency_eV": 1.49, "highest_plasma_frequency_eV": 3.05, "resistivity_times_mean_free_path_along_best_axis_1e-16_ohm_m2": 17.1, "resistivity_times_mean_free_path_along_worst_axis_1e-16_ohm_m2": 52.7}, "ground_state": {"method": "r²SCAN", "program": "dft", "energy_above_hull_meV_per_atom": 75, "magnetic_order": "antiferromagnetic"}, "notes_on_the_results": {"notes": ["The plasma frequency is 3.05 eV along c, 2.83 along a and 1.49 along b, with a root mean square of 2.55. On their own k-mesh, these sums have 0.33 states per eV and atom at the Fermi level.", "The resistivity times λ is 17.1 × 10⁻¹⁶ Ω m² along c, 20.0 along a and 52.7 along b, with a harmonic mean of 23.6."]}, "run_times": {"this_property": ["r²SCAN single point with band energies, 9 runs (20 atoms, 432 k-points, spin-polarised): from 19 s (bands at 72 k-points) to 69 s (bands at 440 k-points) on 16 vCPUs (AMD EPYC), summing to 7.2 min.", "BoltzTraP2, band interpolation and Boltzmann transport, 4 runs (20 atoms, 16 bands): from 4 s (72 irreducible k-points) to 12 s (1,090 irreducible k-points) on 4 vCPUs (AMD EPYC), summing to 26 s.", "Together these used 1.9 vCPU-hours."]}}